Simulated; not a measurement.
{"formula": "SmCrO3", "space_group": "Pnma", "property": "altermagnetism and spin splitting", "method": {"name": "r²SCAN+U (U = 1 eV on Cr)", "program": "our DFT code", "known_error": "Its classing of a given order agreed with a second analysis for all 137 antiferromagnets in our tests, and r²SCAN overstated the largest splitting by 40% in the one metal that we set against photoemission (Yang et al., arXiv:2405.12575)."}, "notes": ["A mean splitting is over a k-mesh with points where symmetry allows no splitting, which in our tests made it typically 5% too low, and can hide most of a small one.", "The class leaves out the moments of the 4f electrons that are held in the core, and so holds only while those have no order of their own.", "The remaining notes are on the crystal's structure and ground state.", "Sm is calculated as trivalent, with its 4f electrons held in the core, so their moment and levels are left out. Its PAW file is pslibrary's, regenerated with an added f projector that was set by agreement with VASP.", "Sm's empty 4f level may really lie below the conduction band, and narrow the gap.", "In our tests on oxides, the gap in r²SCAN with a U missed measured ones by 0.5 eV on average, and was about as often too wide as too narrow.", "r²SCAN+U can choose the wrong magnetic order, or give one to a crystal that really has none."], "caution": "The crystal's structure or ground state is in some doubt; see the notes after the results.", "structure": {"cell": {"a": 5.534, "b": 7.648, "c": 5.35}, "sites": [["Sm", "4c", 0.0565, 0.25, 0.4862], ["Cr", "4a", 0, 0, 0], ["O", "4c", 0.475, 0.25, 0.5904], ["O", "8d", 0.205, 0.5475, 0.7027]], "relaxed_in": "r²SCAN+U (U = 1 eV on Cr)", "starting_structure": "a calculated one from the Materials Project"}, "values": {"is_altermagnet_without_4f_moments": true, "largest_spin_moment_within_a_sphere_without_4f_moments_μB": 2.38, "wave_type": "d", "mean_splitting_in_the_top_1_eV_of_filled_states_eV": 0.018, "mean_splitting_in_the_bottom_1_eV_of_empty_states_eV": 0.012, "largest_splitting_in_those_filled_states_eV": 0.097, "is_clearly_below_other_sorts_of_order": true, "best_other_order_less_best_altermagnet_meV_per_magnetic_atom": 5.8}, "ground_state": {"method": "r²SCAN+U", "program": "our DFT code", "energy_above_hull_meV_per_atom": 0, "magnetic_order_without_4f_moments": "antiferromagnetic"}, "notes_on_the_results": {"notes": ["In the calculated order, spins are opposed in all of the Cr–Cr pairs at 3.82 Å and in all at 3.85 Å. The real crystal's pattern can be another.", "It is an altermagnet, of d-wave type. No translation or inversion takes one spin's atoms to the other's, but a twofold screw rotation does. So the two spins' bands are split, with a sign that changes across two surfaces through Γ. Of the orders that were searched, the best that isn't an altermagnet lies 5.8 meV per Cr higher. That compares the best order of each sort on the structure and k-points of the search's rougher runs, and so leaves out what each gains by relaxing. An order that alternates from cell to cell is no altermagnet. For each of the 7 distinct ways to double the cell, the one that is most like this order was also run, with no atom moved from this order's own relaxed structure. The lowest of those, which alternates across the (010) planes, lies 6.4 meV per Cr higher. The energy that is given for the best other order counts the lowest of the doubled cells too.", "The splittings leave out spin–orbit coupling, and are between each band and the same band of the other spin at its k-point. The largest splitting found in the top 1 eV of the filled states is 0.097 eV, between −0.33 and −0.23 eV from the valence top, at a point near k = (0, 0.25, 0.17). Bands are paired in order of energy, which understates a splitting where they cross. Here k is in the reciprocal axes of the conventional cell.", "The remaining notes are on the crystal's structure and ground state.", "Learned potentials relaxed some other structures of this formula and put them higher, and DFT didn't calculate them, so one may still be lower."]}, "run_times": {"this_property": ["Our DFT code, r²SCAN+U single point, 8 runs (spin-polarised): from 15 s (20 atoms, 128 k-points) to 58 s (40 atoms, 4×4×4 k-mesh) on 16 vCPUs (AMD EPYC), summing to 5.8 min."]}}